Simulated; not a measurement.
{"formula": "CsPb2NpO6", "space_group": "R3", "property": "refractive index and optical absorption", "method": {"name": "r²SCAN by independent particles, moved to HSE06's gap, without excitons, local fields, phonons or spin–orbit coupling", "program": "dft", "known_error": "In our tests on 54 crystals with direct gaps over 1.2 eV, it missed the refractive index measured below the gap by 3% on average, while Abbe numbers were about a quarter too high, and absorption near the edge was often only half the measured."}, "notes": ["The onsets share the error of HSE06's gap. In our three tests on gaps that end in an empty f level, HSE06 without spin–orbit coupling lay 0 to 1.1 eV above the measured optical gap.", "Coordinates of k are in the reciprocal axes of the conventional cell.", "The remaining notes are on the crystal's structure and ground state.", "The ground state's two gaps alone don't show whether spin–orbit coupling has inverted the bands.", "Where empty 5f levels set the gap, that in r²SCAN can be far narrower than a hybrid functional's, and we haven't tested it against measurement.", "With spin–orbit coupling a gap in r²SCAN is usually too narrow, unless the bands are inverted, so it needn't be nearer the real one than the gap without."], "caution": "Some of these results are doubtful; see the notes after them.", "structure": {"cell": {"a": 6.145, "c": 18.671}, "sites": [["Cs", "3a", 0, 0, 0], ["Pb", "3a", 0, 0, 0.2183], ["Pb", "3a", 0, 0, 0.7674], ["Np", "3a", 0, 0, 0.5575], ["O", "9b", 0.0195, 0.4533, 0.1658], ["O", "9b", 0.1443, 0.7848, 0.2864]], "relaxed_in": "r²SCAN", "starting_structure": "a calculated one from the Alexandria database"}, "values": {"refractive_index_at_long_wavelengths": 2.13, "electronic_permittivity": 4.54, "refractive_index_at_589_nm": 2.26, "refractive_index_at_589_nm_by_polarisation": {"across c": 2.3, "along c": 2.18}, "birefringence_at_long_wavelengths": 0.113, "birefringence_at_589_nm": 0.121, "abbe_number": null, "onset_of_direct_absorption_at_1_per_μm_eV": 2.38, "onset_above_band_gap_eV": 0.02, "onset_of_direct_absorption_at_10_per_μm_eV": 3.37, "direct_absorption_at_589_nm_per_μm": 0, "efficiency_of_an_ideal_solar_cell_0.5_μm_thick_by_direct_absorption_percent": 12.9}, "ground_state": {"method": "r²SCAN", "program": "dft", "energy_above_hull_meV_per_atom": 119, "magnetic_order": "none"}, "notes_on_the_results": {"notes": ["Every transition is moved up by 1.45 eV, which makes the least direct gap 2.38 eV, as in HSE06. The band gap in HSE06 is 2.35 eV, and without phonons nothing is absorbed between the two.", "The transition across r²SCAN's least direct gap, at a point near k = (0.4, −0.37, 0.49), is weak: its Kane energy 2|p|²/m is 0.02 eV, as a mean over polarisations (0.01 across c and 0.02 along c). No transition at that point up to 3.0 eV higher has a mean Kane energy of 1 eV.", "Up to 9 eV, the mean ε₂, smoothed by 0.1 eV, has 5 peaks, of which the lowest in energy and the most prominent are 0.56 at 2.5 eV, 4.2 at 4.3 eV, 7.2 at 6.7 eV and 6.4 at 8.5 eV.", "The mean index rises by 0.0475 from 656 to 486 nm, for an Abbe number of 26.6, which doesn't count, since the crystal absorbs at or near those wavelengths.", "Sunlight (AM1.5G) offers 8.2 mA/cm² above the band gap of 2.35 eV, of which a film 500 nm thick on a mirror, with no reflection at its front, absorbs 6.8. With only the radiative loss of a perfect absorber with that gap, a film's efficiency would be 12.9%. That is as uncertain as the absorption near the edge.", "The shift exceeds the gap that it corrects, so the strength of the absorption near the edge is uncertain. With an empty 5f shell, the real absorption can begin far under HSE06's gap. UO₃'s begins about 1 eV under it (Wei et al., Chem. Sci. 16, 6744, 2025), and uranyl salts absorb from 2.5 eV (Skrodzki et al., Sci. Rep. 8, 11629, 2018), though our HSE06 gives UO₂F₂ a gap of 5.0 eV. If p, d or f levels of Pb and Np form a band edge, spin–orbit coupling mixes them, which can brighten a weak or forbidden transition, though not one that parity forbids. r²SCAN misplaces the f levels of Np, so the transitions from or to them are unreliable.", "Spin–orbit coupling, which is left out, narrows the least direct gap by 0.35 eV, and may move the onsets by as much. The absorption at 589 nm could then be much stronger. A solar cell's efficiency could be far from this one."]}, "run_times": {"this_property": ["HSE06 single point with band energies (10 atoms, 81 k-points, bands at 5 k-points): 13 min on 16 vCPUs (Intel Xeon).", "r²SCAN single point with independent-particle optics, 2 runs (10 atoms, 196 k-points): 52 s (1 k-point for the optics, 27 empty bands) and 7.9 min (52 empty bands, k·p interpolation between the k-points) on 4 vCPUs (Intel Xeon).", "Together these used 4.1 vCPU-hours."]}}